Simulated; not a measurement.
{"formula": "Cs2BrClF8", "space_group": "Immm", "property": "orbital make-up of the electronic states", "method": {"name": "r²SCAN, with Löwdin's projections of the states", "program": "our DFT code", "known_error": "In our tests on 61 crystals, our DFT code and VASP agreed within 0.05 eV on a centre and 1 point on a share nine times in ten, but another choice of orbitals often changes a share by 10 to 60% of itself, and typically moves a centre by 0.1 eV, or by 0.3 for an early metal's d and 0.7 for a metal's p."}, "notes": ["Our DFT code projects the states on free atoms' orbitals, made orthogonal by Löwdin's method, and our own script averages over energy, so counts and shares are approximate.", "A shell's centre is the mean energy of the middle 80% of its filled states, over all its element's atoms, and its marks are the means around their 10% and 90% points. Its count includes its share of the bonds, so a formally empty shell has one too.", "What a shell has below the lowest energy that is counted, as in the 2s bands of N, O and F, is left out, so its count can be short.", "Energies are from the valence-band top, and states are counted down to −12 eV, or −17 for Cs 5p. A shell may have gaps between its marks, so its centre is a mean and needn't be a level. Weight in a distant band can pull a mark far out, and the centre too.", "The shares of the highest filled and the lowest empty state are means over any states that are degenerate with them. Those within 0.3 eV can differ, since a flatter band nearby can outweigh that state.", "The rest of the states lies in shells that aren't named, such as most elements' outer s, or in no orbital, as between the atoms. Most metals' empty p shells aren't projected on, so their neighbours' counts and shares take in part of that weight.", "The empty d shell of Cs isn't projected on, so the other atoms' shares take in part of that weight.", "These states are calculated without spin–orbit coupling, which would split Br 4p and Cs 5p.", "The remaining notes are on the crystal's structure and ground state.", "The gap of a halide in r²SCAN is typically 25 to 35% too narrow, by our tests."], "values": {"filled_shells": {"Cs 5p": {"electrons_per_atom": 6.0, "centre_eV": -5.54, "lower_mark_eV": -6.0, "upper_mark_eV": -4.3}, "Br 4p": {"electrons_per_atom": 3.3, "centre_eV": -3.9, "lower_mark_eV": -6.6, "upper_mark_eV": -0.1}, "Cl 3p": {"electrons_per_atom": 3.5, "centre_eV": -4.89, "lower_mark_eV": -7.3, "upper_mark_eV": -0.5}, "F 2p": {"electrons_per_atom": 5.5, "centre_eV": -2.92, "lower_mark_eV": -5.9, "upper_mark_eV": -1.5}}, "shares_within_0.3_eV_of_the_valence_band_top_percent": {"Br 4p": 51, "F 2p": 45, "Cl 3p": 3, "the rest": 1}, "shares_within_0.3_eV_of_the_conduction_band_bottom_percent": {"Cl 3p": 41, "F 2p": 40, "Br 4p": 13, "the rest": 7}, "shares_of_the_highest_filled_state_percent": {"Br 4p": 46, "F 2p": 45, "Cl 3p": 8, "the rest": 1}, "shares_of_the_lowest_empty_state_percent": {"Cl 3p": 51, "F 2p": 40, "Br 4p": 3, "the rest": 6}}, "structure": {"cell": {"a": 5.525, "b": 6.833, "c": 12.156}, "sites": [["Cs", "4i", 0, 0, 0.2839], ["Br", "2b", 0, 0.5, 0.5], ["Cl", "2d", 0.5, 0, 0.5], ["F", "4h", 0, 0.2215, 0.5], ["F", "4j", 0.5, 0, 0.1584], ["F", "8l", 0, 0.3138, 0.1069]], "relaxed_in": "r²SCAN", "starting_structure": "a calculated one, made by putting other elements into a structure from the Materials Project or the Crystallography Open Database and relaxing it with the learned potential PET-OMat"}, "ground_state": {"method": "r²SCAN", "program": "our DFT code", "energy_above_hull_meV_per_atom": 23, "magnetic_order": "none"}, "notes_on_the_results": {"notes": ["The highest energy at which Cs 5p holds most of the states is −5.21 eV, and the next band begins 0.10 eV above that."]}, "run_times": {"this_property": ["Our DFT code, r²SCAN single point with density of states (12 atoms, 5×5×5 k-mesh, 11×11×11 k-mesh for the density of states): 22 s on 16 vCPUs (Intel Xeon)."]}}